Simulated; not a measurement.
{"title": "the first reaction of H• near the Ge–Si back bond of (*Si)₂(*SiF)GeF, on Si₀.₅Ge₀.₅(100)-(2×1), with one F on each dimer atom, at site 3", "sort": "an etchant's first reaction at a bond", "process": "chemical etching, by neutral molecules or atoms in a vacuum, with no ions, light or solvent", "equation": "the surface + H(g) → H (on its neighbour Si47), with the surface's Ge38–Si47 parted", "notation": "A star marks an atom that is bound to the rest of the solid, a dot a dangling bond, and (g) one molecule or atom in the gas.", "surface": "Si₀.₅Ge₀.₅(100)-(2×1), with one F on each dimer atom. It was made from the H-ended face, with F in place of each H.", "molecules": ["H, hydrogen atom"], "method": {"slab": "The slab was cut from the bulk crystal, with 7 atomic layers and an H-capped back. The lowest 2 layers and their H are held. For this record DFT relaxed all but the 32 held atoms of the slab's 80 (Ge₂₈Si₂₈H₁₆F₈), in a periodic cell of 11.07 by 11.07 Å at 90° (1.22 nm²) that is 25 Å high.", "dft": "Plane-wave PAW DFT, with a cutoff of 570 eV (around which the plane waves fade out), a 2×2 mesh of k-points shifted from Γ by 0.5 and 0.5 of a step, Gaussian smearing of 0.01 eV and a dipole correction. Each gas is one molecule in a box, at the same cutoff. Structures were converged on r²SCAN+rVV10's own forces, to 0.03 eV/Å unless a doubt says otherwise, by our optimiser, in which a learned potential only chooses the next point. Each energy is then a single point with a search for lower electronic states, magnetic ones included. The values in HSE06-D3(BJ), rev-vdW-DF2 and RPBE are such single points on r²SCAN+rVV10's structures, and not those methods' own minima or saddles. RPBE has no dispersion term, so can put a state that dispersion binds, as it does a large adsorbed molecule, far too high.", "search": "Paths were searched with the potential PET-MAD (PET-MAD-S 1.6, learned from r²SCAN without spin), with D3(BJ) added. From 3 choices of reacting atoms it relaxed 80 poses with the bonds half made, tried to climb from 5 of them to saddles, and drove the bonds from 10 other starts, and found 6 paths, repeats included. The choices were of these sorts: at the reacting atom; at its neighbour. One of the lowest paths was then tried in DFT. A lower path, or another reaction altogether, may exist. Any barrier between the gas and the path's start wasn't searched for in DFT. Beside those counts, a second search from 24 new starts, with another learned potential, offered DFT no further path. Paths that begin after some other reaction were refused.", "clusters": "A value “on a cluster” is the slab's in HSE06-D3(BJ), plus the named method's less HSE06-D3(BJ)'s on H19Ge6Si4, which is cut from each structure around the reacting atoms, with H on its 18 cut bonds. A gas is its own cluster. Those runs are the DFT code's, all-electron and scalar-relativistic, with the functionals in x2c-TZVPPall with added diffuse functions, and with no counterpoise correction. Whatever the cluster leaves out, such as most of a molecule's binding by dispersion, stays the hybrid's. As a test of the cut, the change from r²SCAN+rVV10 to HSE06-D3(BJ) in the reaction energy differs by 0.05 eV between cluster and slab, or 4% of that value.", "zero_point_terms": "They are harmonic, from the vibrations of 6 atoms at and around the reacting bonds, with all the others held.", "warnings": "The optimiser's points go through the program's interface for dynamics, which can warn of a trajectory's energy whenever the search jumps to an unrelated structure. A real change of electronic state at a given structure shows against its single point, and is then listed as a doubt."}, "known_errors": ["For five abstractions of H from silanes and germane by H or Br atoms in the gas, whose measured activation energies are 0.03 to 0.22 eV, r²SCAN+rVV10 and HSE06-D3(BJ) gave no barrier, and CCSD(T) on r²SCAN+rVV10's paths was 67% too low, so all missed our mark. The highest step of one atom's removal didn't predict the measured activation energies of eight whole etches of Si and SiO₂, and missed our mark. Three of those, all by halogens or their atoms, had a stage for which no path to a stable product was found, and the other five were off by 0.8 eV on average (about 80%).", "In a random 44 steps with a whole barrier, a harder search from another seed moved that by a mean 0.04 eV (3%), and lowered no highest saddle by over 0.05 eV, but in two it found only a barrier 0.3 or 0.5 eV (5 or 48%) higher. Of eight with a partial or stray path, it lowered one by 1.05 eV (75% of those barriers' mean). Of 11 with no barrier, it gave a saddle in one. ", "Energies are electronic ones, extrapolated to no smearing, with no zero-point, thermal or entropy terms and no spin–orbit coupling. They hold for this slab and coverage, and the slab's size wasn't varied for this case.", "Only this bond was searched, so the etchant may react more easily at another. "], "doubts": ["Semilocal DFT spreads an unpaired electron too widely, which usually lowers a radical's barriers, and can remove them.", "The alloy is one random arrangement, with each layer half Ge and every dimer Si–Ge, whereas Ge gathers at a real face.", "Some of these results are doubtful; see the notes after them."], "reacting_bonds": {"mechanism_searched": "A search for the cleavage of just this bond found no path from the whole etchant and surface. So this one asked only for the radical's binding to either of its atoms, and the equation tells what followed.", "how_the_search_began": "at its neighbour", "bonds_to_form": ["Si47–H81"]}, "outcome": "No barrier was found along this path. DFT followed it downhill to the reacted state. It starts 0.05 eV below the reactants apart, with the gas's nearest atom 2.7 Å from one of the surface's.", "values": [{"quantity": "barrier from the path's start to its end", "definition": "No saddle was found, in r²SCAN+rVV10. The other methods didn't test that.", "eV": {"r²SCAN+rVV10": 0.0}}, {"quantity": "reaction energy", "definition": "The energy of the path's end less that of the reactants apart. It's negative where the step releases energy. The product is the minimum in which this path ends, and may not be the lowest.", "eV": {"r²SCAN+rVV10": -1.24, "HSE06-D3(BJ)": -1.1, "rev-vdW-DF2": -1.39, "RPBE": -1.13, "ωB97M-V on a cluster": -1.17}, "agreement": "The slab's 3 methods with dispersion agree on the sign, and span 0.29 eV, or 23% of r²SCAN+rVV10's value. RPBE, without dispersion, has the same sign as r²SCAN+rVV10.", "zero_point_term_to_add_eV": {"r²SCAN+rVV10": 0.18}}], "notes": ["rev-vdW-DF2's values are less sure, since the program warned of the path's end (changed spin)."], "states": {"about": "All of these are r²SCAN+rVV10's, unless a key names another method. An atom's number is its place in the cell, and a bonded neighbour is any atom within about 1.3 times the sum of the covalent radii, which at a saddle can be a mere contact. Energies count from the surface before the step, with any arriving gas far away. Stiff vibrations are the harmonic ones above 1300 cm⁻¹, of the atoms around the reacting bonds alone. Bader's charges are left out where their basins were doubtful, and on a slab with covalent bonds between like atoms, where their signs can mislead. Löwdin's are on another scale, and are too positive by the electrons that their orbitals miss, as their mean shows. Atoms' moments are Hirshfeld's. A slab's gap and edges are those of the whole thin slab at its k-points, surface states and underside included, so they aren't the material's own. Those points omit Γ, so they can overstate even the slab's gap, and serve only to compare states. The dipole is the whole cell's, and is positive where its positive end is on top.", "in_order": [{"state": "the surface before the step", "is": "a minimum", "bonded_neighbours_Å": {"Si47": "Si55 2.35, Ge38 2.39, Ge39 2.40, Ge50 2.40"}, "loewdin_charges_e": {"Si47": 0.03, "mean of all atoms": 0.04}, "gap_eV": {"r²SCAN+rVV10": 1.4, "HSE06-D3(BJ)": 1.82}, "band_edges_from_the_vacuum_eV": {"r²SCAN+rVV10": {"highest_filled": -7.02, "lowest_empty": -5.61}, "HSE06-D3(BJ)": {"highest_filled": -7.36, "lowest_empty": -5.54}}, "dipole_e_Å": -1.38}, {"state": "the arriving gas", "is": "an atom of H", "bonded_neighbours_Å": {"H81": "none"}, "loewdin_charges_e": {"H81": 0.0, "mean of all atoms": 0.0}, "moments_muB": {"molecule": 1.0, "H81": 1.0}}, {"state": "the path's start", "is": "no minimum, but the point from which DFT's free relaxation began, as the potential's search placed it", "energy_eV": -0.05, "lengths_Å": {"Si47–H81": 4.16}}, {"state": "the path's end", "is": "a minimum", "energy_eV": -1.24, "lengths_Å": {"Si47–H81": 1.51}, "stiff_vibrations_per_cm": [2050], "bonded_neighbours_Å": {"Si47": "H81 1.51, Si55 2.36, Ge50 2.41, Ge39 2.44", "H81": "Si47 1.51"}, "loewdin_charges_e": {"Si47": 0.09, "H81": -0.03, "mean of all atoms": 0.04}, "moments_muB": {"cell": 1.0, "Ge38": 0.38}, "gap_eV": {"r²SCAN+rVV10": 0.52, "HSE06-D3(BJ)": 0.82}, "dipole_e_Å": -1.43, "other_bonds_since_the_reactants": "Ge38–Si47 parted"}]}, "structures": {"about": "Positions in Å of the reacting groups and the atoms that hold them, with the vacuum along +z. The minima and saddles are r²SCAN+rVV10's. The slab is periodic in its plane, so two bonded atoms may be printed a cell apart.", "the path's start": "Ge38 11.06 8.33 12.40; Ge39 8.34 11.06 12.62; Si47 9.77 9.64 13.94; Ge50 8.81 7.76 15.08; Si55 11.57 10.62 15.08; H81 8.99 10.42 17.94", "the path's end": "Ge38 11.04 8.33 12.41; Ge39 8.37 11.04 12.64; Si47 9.45 9.97 14.54; Ge50 8.80 7.72 15.14; Si55 11.62 10.65 15.17; H81 8.67 10.68 15.62"}, "notes_on_the_results": {"doubts": ["By the path's end, Ge38–Si47 parted too. The search didn't ask for that, and the energies include it."]}, "run_times": ["r²SCAN+rVV10 relaxation, with the learned potential PET-MAD choosing the steps, 7 runs (80 to 81 atoms): 42 to 1,045 s each on 16 vCPUs (AMD EPYC, Intel Xeon).", "r²SCAN+rVV10 single point, with a search for lower electronic states, 9 runs (80 to 81 atoms): 64 to 560 s each on 16 vCPUs (AMD EPYC, Intel Xeon).", "search for the step's paths with the learned potential PET-MAD and D3(BJ), 2 runs (81 atoms): 880 to 2,686 s each on 16 vCPUs (AMD EPYC, Intel Xeon).", "starts for a second search with the learned potential PET-MAD and D3(BJ), 2 runs (81 atoms): 83 to 147 s each on 8 vCPUs (Intel Xeon).", "searches for saddles and their ends with a learned potential, and not DFT, 2 runs (81 atoms): 24 to 71 s each on one shared H100.", "search for the lowest product with the learned potential PET-MAD and D3(BJ) (81 atoms): 146 s on 16 vCPUs (AMD EPYC).", "r²SCAN+rVV10 relaxation of a molecule in the DFT code, with the learned potential PET-MAD choosing the steps (1 atoms): 28 s on 8 vCPUs (AMD EPYC).", "r²SCAN+rVV10 single point of a molecule in the DFT code, with a search for lower electronic states (1 atoms): 33 s on 8 vCPUs (AMD EPYC).", "rev-vdW-DF2 single point of a molecule in the DFT code, with a search for lower electronic states (1 atoms): 14 s on 8 vCPUs (AMD EPYC).", "RPBE single point of a molecule in the DFT code, with a search for lower electronic states (1 atoms): 9 s on 8 vCPUs (AMD EPYC).", "HSE06-D3(BJ) single point of a molecule in the DFT code, with a search for lower electronic states (1 atoms): 10 s on 8 vCPUs (AMD EPYC).", "rev-vdW-DF2 single point, with a search for lower electronic states, 4 runs (80 to 81 atoms): 61 to 213 s each on 16 vCPUs (AMD EPYC, Intel Xeon).", "RPBE single point, with a search for lower electronic states, 4 runs (80 to 81 atoms): 48 to 390 s each on 16 vCPUs (AMD EPYC, Intel Xeon).", "HSE06-D3(BJ) single point, with a search for lower electronic states, 3 runs (80 to 81 atoms): 336 to 881 s each on 16 vCPUs (AMD EPYC).", "r²SCAN+rVV10 force constants by finite differences in the DFT code, 4 runs (80 to 81 atoms): 330 to 3,745 s each on 16 vCPUs (AMD EPYC, Intel Xeon).", "r²SCAN+rVV10 force constants by finite differences in the DFT code (1 atoms): 32 s on 8 vCPUs (AMD EPYC).", "r²SCAN+rVV10 search for saddles and their ends in the DFT code, with the learned potential PET-MAD choosing the steps (81 atoms): 1,276 s on 16 vCPUs (AMD EPYC 9755).", "HSE06-D3(BJ) single point, with a search for lower electronic states (80 atoms): 24 s on one H200.", "single points of a molecule or a capped cluster in HSE06-D3(BJ), ωB97M-V, r²SCAN+rVV10, in a triple-zeta basis, in the DFT code, 3 runs (1 to 29 atoms): 4 to 92 s each on 8 vCPUs (AMD EPYC, AMD EPYC 9755).", "search for open lines to the bond with the learned potential PET-MAD and D3(BJ) (81 atoms): 358 s on 16 vCPUs (AMD EPYC).", "r²SCAN+rVV10 search for a direct attack in the DFT code, with the learned potential PET-MAD choosing the steps, 5 runs (81 atoms): 819 to 6,227 s each on 16 vCPUs (AMD EPYC, Intel Xeon).", "search for an intact product with the learned potential PET-MAD and D3(BJ) (81 atoms): 522 s on 16 vCPUs (AMD EPYC)."]}